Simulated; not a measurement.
{"series": "Al(hfac)I2* → Al(hfac)I* + I* (hfac is hexafluoroacetylacetonate, C5HO2F6), on the clean faces of conductors", "what_changes": "the face", "about": "These values are gathered from the members' own records, and the series may have further members that aren't given here. A pair of members is compared in the methods that have both. The methods disagree on it if two put it in opposite orders, each by more than any stated margin, and it's otherwise too close to tell if one is within that margin. Signs are counted likewise. A percentage is null where the mean size is within the margin. Agreement between methods doesn't show that they're right.", "quantities": [{"quantity": "the reaction's energy, in eV", "methods_and_checks": ["Plane-wave PAW DFT. rev-vdW-DF2 made the structures and vibrations, from starts that learned potentials proposed, and r²SCAN+rVV10, optB88-vdW and RPBE are single points on those structures. optB88-vdW is close kin to rev-vdW-DF2, so their agreement shows little, and RPBE has no dispersion, so it binds large fragments too weakly. A star marks what is adsorbed. Each fragment is alone in its cell on a clean face, where a film that grows is crowded and rough. Energies are electronic, with no zero-point energy unless they say so. Against 9 binding energies of H, O and small molecules on Ru, Rh and Ir, derived from measurements, the mean absolute error was 0.33 eV (29% of the mean size) in rev-vdW-DF2, 0.49 (43%) in r²SCAN+rVV10, 0.33 (29%) in optB88-vdW and 0.29 (25%) in RPBE. In rev-vdW-DF2, all of them were too strong. RPBE's error is mostly that of NH₃ and two alkanes, which it binds too weakly or not at all. In rev-vdW-DF2, 7 differences between them of over 0.2 eV (0.61 on average) were 25% off, and 100% had the right sign. So rev-vdW-DF2 missed our pass mark (0.2 eV and 25%, with differences under 50% off and 85% right in sign). Trends between faces are barely tested. No measured case had a halogen, a precursor or a large ligand, or was on Mo or a compound. In all 26 whole reactions that were checked against tabulated enthalpies (of metal halides, carbonyls and RuO₄), all four methods put the way from the gaseous precursor to the film too far uphill, by a mean 1.6 to 1.9 eV a molecule (47% to 57% of the mean size). Their spread doesn't show this error, and how it's shared among the steps is unknown."], "members": [{"member": "η₂-CuAl(001)", "rev-vdW-DF2": -0.85, "r²SCAN+rVV10": -0.81, "optB88-vdW": -0.86, "RPBE": -0.95}, {"member": "θ-CuAl₂(001)", "rev-vdW-DF2": -0.19, "r²SCAN+rVV10": -0.28, "optB88-vdW": -0.2, "RPBE": -0.14}, {"member": "θ-CuAl₂(101)", "rev-vdW-DF2": -0.72, "r²SCAN+rVV10": -0.84, "optB88-vdW": -0.74, "RPBE": -0.76}], "agreement": {"margin": 0.05, "all methods but RPBE": {"on_each_member's_sign": {"agree": 3, "disagree": 0}, "on_each_pair's_order": {"agree": 2, "disagree": 0, "too_close_to_tell": 1}}, "all methods": {"on_each_member's_sign": {"agree": 3, "disagree": 0}, "on_each_pair's_order": {"agree": 2, "disagree": 0, "too_close_to_tell": 1}}, "r²SCAN+rVV10 against rev-vdW-DF2": {"on_each_member's_sign": {"agree": 3, "disagree": 0}, "on_each_pair's_order": {"agree": 2, "disagree": 0, "too_close_to_tell": 1}, "mean_difference": -0.0567, "mean_absolute_difference_as_percent_of_the_mean_size": 14.2, "mean_absolute_difference_in_changes_between_members_as_percent_of_their_mean_size": 24.2}, "optB88-vdW against rev-vdW-DF2": {"on_each_member's_sign": {"agree": 3, "disagree": 0}, "on_each_pair's_order": {"agree": 3, "disagree": 0}, "mean_difference": -0.0133, "mean_absolute_difference_as_percent_of_the_mean_size": 2.3, "mean_absolute_difference_in_changes_between_members_as_percent_of_their_mean_size": 1.5}, "RPBE against rev-vdW-DF2": {"on_each_member's_sign": {"agree": 3, "disagree": 0}, "on_each_pair's_order": {"agree": 3, "disagree": 0}, "mean_difference": -0.03, "mean_absolute_difference_as_percent_of_the_mean_size": 10.8, "mean_absolute_difference_in_changes_between_members_as_percent_of_their_mean_size": 22.7}}}, {"quantity": "the barrier, as the rise from the reactants to the highest of them, the top and the products, in eV", "methods_and_checks": ["Plane-wave PAW DFT. rev-vdW-DF2 made the structures and vibrations, from starts that learned potentials proposed, and r²SCAN+rVV10, optB88-vdW and RPBE are single points on those structures. optB88-vdW is close kin to rev-vdW-DF2, so their agreement shows little, and RPBE has no dispersion, so it binds large fragments too weakly. A star marks what is adsorbed. Each fragment is alone in its cell on a clean face, where a film that grows is crowded and rough. Energies are electronic, with no zero-point energy unless they say so. Against 15 barriers of small molecules on Ru, Rh, Ir and NiAl, derived from measurements (three are those of functionals that match molecular beams, one of them RPBE), the mean absolute error was 0.41 eV (46% of the mean size) in rev-vdW-DF2, 0.50 (55%) in r²SCAN+rVV10, 0.35 (39%) in optB88-vdW and 0.16 (18%) in RPBE. On average rev-vdW-DF2 put the 7 from the gas 0.56 eV (77%) too low, the 5 splittings on the surface 0.29 eV (31%) too low and the 3 recombinations 0.28 eV (22%) too high. In rev-vdW-DF2, 29 differences between them of over 0.2 eV (0.87 on average) were 58% off, and 86% had the right sign. So rev-vdW-DF2 missed our pass mark (0.2 eV and 25%, with differences under 50% off and 85% right in sign). RPBE met it. Trends between faces are barely tested. No measured case had a halogen, a precursor or a large ligand, or was on Mo or a silicide. In all 26 whole reactions that were checked against tabulated enthalpies (of metal halides, carbonyls and RuO₄), all four methods put the way from the gaseous precursor to the film too far uphill, by a mean 1.6 to 1.9 eV a molecule (47% to 57% of the mean size). Their spread doesn't show this error, and how it's shared among the steps is unknown."], "members": [{"member": "η₂-CuAl(001)", "rev-vdW-DF2": 0.02, "r²SCAN+rVV10": 0.05, "optB88-vdW": 0.02, "RPBE": 0.01}, {"member": "θ-CuAl₂(001)", "note": "The Al–I distance is already 3.52 Å in the minimum before this saddle, which is past what counts as a bond. ", "rev-vdW-DF2": 0.0, "r²SCAN+rVV10": 0.0, "optB88-vdW": 0.0, "RPBE": 0.0}, {"member": "θ-CuAl₂(101)", "rev-vdW-DF2": 0.12, "r²SCAN+rVV10": 0.1, "optB88-vdW": 0.11, "RPBE": 0.05}], "agreement": {"margin": 0.05, "all methods but RPBE": {"on_each_member's_sign": {"agree": 1, "disagree": 0, "too_close_to_tell": 2}, "on_each_pair's_order": {"agree": 1, "disagree": 0, "too_close_to_tell": 2}}, "all methods": {"on_each_member's_sign": {"agree": 0, "disagree": 0, "too_close_to_tell": 3}, "on_each_pair's_order": {"agree": 0, "disagree": 0, "too_close_to_tell": 3}}, "r²SCAN+rVV10 against rev-vdW-DF2": {"on_each_member's_sign": {"agree": 1, "disagree": 0, "too_close_to_tell": 2}, "on_each_pair's_order": {"agree": 1, "disagree": 0, "too_close_to_tell": 2}, "mean_difference": 0.00333, "mean_absolute_difference_as_percent_of_the_mean_size": null, "mean_absolute_difference_in_changes_between_members_as_percent_of_their_mean_size": 41.7}, "optB88-vdW against rev-vdW-DF2": {"on_each_member's_sign": {"agree": 1, "disagree": 0, "too_close_to_tell": 2}, "on_each_pair's_order": {"agree": 2, "disagree": 0, "too_close_to_tell": 1}, "mean_difference": -0.00333, "mean_absolute_difference_as_percent_of_the_mean_size": null, "mean_absolute_difference_in_changes_between_members_as_percent_of_their_mean_size": 8.3}, "RPBE against rev-vdW-DF2": {"on_each_member's_sign": {"agree": 0, "disagree": 0, "too_close_to_tell": 3}, "on_each_pair's_order": {"agree": 0, "disagree": 0, "too_close_to_tell": 3}, "mean_difference": -0.0267, "mean_absolute_difference_as_percent_of_the_mean_size": null, "mean_absolute_difference_in_changes_between_members_as_percent_of_their_mean_size": 58.3}}}]}